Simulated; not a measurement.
{"formula": "Bi7Sb", "space_group": "Cm", "property": "electric field gradients and quadrupole couplings", "method": {"name": "r²SCAN+rVV10", "program": "dft", "known_error": "In our tests on 74 crystals, 83 quadrupole couplings of various elements lay typically 10% from the measured ones, and within 25% four times in five, though small ones can be far off."}, "notes": ["The gradients are for atoms at rest. Vzz is the tensor's principal value of largest size. A coupling is the size of eQVzz/h, for the isotope's tabulated quadrupole moment Q (Stone, IAEA, INDC(NDS)-0833, 2021, and for Bi arXiv:2503.19488). A site's number counts its element's sites in the structure's order. The gradients are calculated with harder PAW data than usual, which can change the gradients at elements other than Bi by about a tenth.", "Spin–orbit coupling is left out, which can move the gradients at and beside Bi and Sb. In our tests it moved some heavy elements' by next to nothing, and Bi's in Bi₂Se₃ by over half."], "caution": "Some of these results are doubtful; see the notes after them.", "structure": {"cell": {"a": 9.533, "b": 9, "c": 7.78, "beta": 122.85}, "sites": [["Bi", "2a", 0, 0, 0], ["Bi", "2a", 0.203, 0, 0.4687], ["Bi", "2a", 0.5054, 0, 0.0147], ["Bi", "4b", 0.0038, 0.2536, 0.5036], ["Bi", "4b", 0.2041, 0.2507, 0.9723], ["Sb", "2a", 0.6994, 0, 0.4712]], "relaxed_in": "r²SCAN+rVV10", "starting_structure": "a calculated one from the Open Quantum Materials Database"}, "values": {"sites": {"Bi1": {"Vzz_1e21_V_per_m2": -5.24, "asymmetry": 0.82, "Vzz_axis": "at 51° to its shortest bond (to Bi)", "isotope": "209Bi", "quadrupole_coupling_size_MHz": 53.5, "highest_NQR_line_MHz": 8.41}, "Bi2": {"Vzz_1e21_V_per_m2": -7.86, "asymmetry": 0.58, "Vzz_axis": "at 32° to its shortest bond (to Bi)", "isotope": "209Bi", "quadrupole_coupling_size_MHz": 80.2, "highest_NQR_line_MHz": 13.0}, "Bi3": {"Vzz_1e21_V_per_m2": 8.02, "asymmetry": 0.71, "Vzz_axis": "at 15° to its shortest bond (to Sb)", "isotope": "209Bi", "quadrupole_coupling_size_MHz": 81.9, "highest_NQR_line_MHz": 13.1}, "Bi4": {"Vzz_1e21_V_per_m2": 11.6, "asymmetry": 0.51, "Vzz_axis": "towards a neighbouring Sb", "isotope": "209Bi", "quadrupole_coupling_size_MHz": 118, "highest_NQR_line_MHz": 19.2}, "Bi5": {"Vzz_1e21_V_per_m2": -5.46, "asymmetry": 0.11, "Vzz_axis": "at 54° to its shortest bond (to Bi)", "isotope": "209Bi", "quadrupole_coupling_size_MHz": 55.7, "highest_NQR_line_MHz": 9.28}, "Sb": {"Vzz_1e21_V_per_m2": -6.91, "asymmetry": 0.27, "isotope": "121Sb", "quadrupole_coupling_size_MHz": 90.7, "highest_NQR_line_MHz": 26.8}}}, "ground_state": {"method": "r²SCAN+rVV10", "program": "dft", "energy_above_hull_meV_per_atom": 5, "magnetic_order": "none"}, "notes_on_the_results": {"notes": ["By Löwdin's projections, Bi2's p orbital along the axis of Vzz holds 1.08 electrons, and the two across it 1.03 each on average; Bi3's p orbital along the axis of Vzz holds 0.99 electrons, and the two across it 1.04 each on average; Bi4's p orbital along the axis of Vzz holds 0.98 electrons, and the two across it 1.04 each on average. These counts move charge from anions to cations, so they compare only between sites with like neighbours, and to about 0.03 electron. In our tests an imbalance of under 0.2 electron followed the gradient poorly.", "At Sb, a coarser mesh of k-points may change the gradient by up to a quarter, or by 0.04 × 10²¹ V/m² where it is small.", "Where the asymmetry is near 1, Vzz's sign and axis say little.", "The remaining notes are on the crystal's structure and ground state.", "Spin–orbit coupling takes the ground state's density of states at the Fermi level from 0.07 to 0.03 per eV per atom."]}, "run_times": {"this_property": ["r²SCAN+rVV10 single point with electric field gradients, 2 runs (8 atoms, 800 eV cutoff): 89 s (704 k-points) and 3.8 min (1,485 k-points) on 16 vCPUs (AMD EPYC).", "r²SCAN+rVV10 single point (8 atoms, 320 k-points): 23 s on 16 vCPUs (AMD EPYC).", "Together these used 90 vCPU-minutes."]}}